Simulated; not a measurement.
{"series": "Ions by the loss of chd from MCp(chd), in the gas", "what_changes": "the central atom, M", "about": "These values are gathered from the members' own records, and the series may have further members that aren't given here. A pair of members is compared in the methods that have both. The methods disagree on it if two put it in opposite orders, each by more than any stated margin, and it's otherwise too close to tell if one is within that margin. Signs are counted likewise. A percentage is null where the mean size is within the margin. Agreement between methods doesn't show that they're right.", "quantities": [{"quantity": "the threshold at 0 K of dissociative ionisation, in eV", "methods_and_checks": ["A threshold is the least energy that an electron has to bring for the parts at rest, with no barrier or resonance calculated, and a negative one means that the step gives out energy. Single points in PySCF, in a triple-zeta basis with diffuse functions (quadruple zeta for CCSD(T)), on ωB97X-D3(BJ) structures, with a shared spin–orbit shift and, unless the value is vertical, zero-point energy. A member may never have been made. Each ion has the lowest form that any start reached. Other isomers weren't searched for, and may lie lower. The check that follows covers only the members that are marked as within it. On 16 measured thresholds of dissociative ionisation (of halomethanes, three hydrides and three carbonyls), ωB97M-V is off by a mean of 0.25 eV (2.1%), which passes the limit of 3% that was set beforehand, as do its trends."], "members": [{"member": "e⁻ + CoCp(chd) → CoCp⁺ + chd + 2 e⁻", "note": "The double hybrid lies 0.63 eV outside the other functionals' range for this value. Either side may be wrong, as where one determinant describes a species badly.", "ωB97M-V": 8.94, "PBE0-D3(BJ)": 9.02, "r²SCAN-D4": 9.94, "B2GP-PLYP-D3(BJ)": 10.57}, {"member": "e⁻ + RhCp(chd) → RhCp⁺ + chd + 2 e⁻", "ωB97M-V": 9.68, "PBE0-D3(BJ)": 9.88, "r²SCAN-D4": 10.07, "B2GP-PLYP-D3(BJ)": 10.31}, {"member": "e⁻ + IrCp(chd) → IrCp⁺ + chd + 2 e⁻", "ωB97M-V": 11.15, "PBE0-D3(BJ)": 11.35, "r²SCAN-D4": 11.42, "B2GP-PLYP-D3(BJ)": 11.55}], "agreement": {"margin": 0.05, "all methods": {"on_each_member's_sign": {"agree": 3, "disagree": 0}, "on_each_pair's_order": {"agree": 2, "disagree": 1}}, "PBE0-D3(BJ) against ωB97M-V": {"on_each_member's_sign": {"agree": 3, "disagree": 0}, "on_each_pair's_order": {"agree": 3, "disagree": 0}, "mean_difference": 0.16, "mean_absolute_difference_as_percent_of_the_mean_size": 1.6, "mean_absolute_difference_in_changes_between_members_as_percent_of_their_mean_size": 5.4}, "r²SCAN-D4 against ωB97M-V": {"on_each_member's_sign": {"agree": 3, "disagree": 0}, "on_each_pair's_order": {"agree": 3, "disagree": 0}, "mean_difference": 0.553, "mean_absolute_difference_as_percent_of_the_mean_size": 5.6, "mean_absolute_difference_in_changes_between_members_as_percent_of_their_mean_size": 33.0}, "B2GP-PLYP-D3(BJ) against ωB97M-V": {"on_each_member's_sign": {"agree": 3, "disagree": 0}, "on_each_pair's_order": {"agree": 2, "disagree": 1}, "mean_difference": 0.887, "mean_absolute_difference_as_percent_of_the_mean_size": 8.9, "mean_absolute_difference_in_changes_between_members_as_percent_of_their_mean_size": 55.7}}}, {"quantity": "the threshold at 0 K of dissociative attachment, with the electron on what remains, in eV", "methods_and_checks": ["A threshold is the least energy that an electron has to bring for the parts at rest, with no barrier or resonance calculated, and a negative one means that the step gives out energy. Single points in PySCF, in a triple-zeta basis with diffuse functions (quadruple zeta for CCSD(T)), on ωB97X-D3(BJ) structures, with a shared spin–orbit shift and, unless the value is vertical, zero-point energy. A member may never have been made. Each ion has the lowest form that any start reached. Other isomers weren't searched for, and may lie lower. Thresholds of attachment aren't checked against measurements."], "members": [{"member": "e⁻ + CoCp(chd) → CoCp⁻ + chd", "note": "CoCp⁻ keeps 1 imaginary mode, of up to 175i cm⁻¹, which pushing the atoms that way didn't remove.", "ωB97M-V": 1.55, "PBE0-D3(BJ)": 1.58, "r²SCAN-D4": 2.22, "B2GP-PLYP-D3(BJ)": 2.74}, {"member": "e⁻ + RhCp(chd) → RhCp⁻ + chd", "ωB97M-V": 2.61, "PBE0-D3(BJ)": 2.71, "r²SCAN-D4": 2.81, "B2GP-PLYP-D3(BJ)": 3.26}, {"member": "e⁻ + IrCp(chd) → IrCp⁻ + chd", "ωB97M-V": 3.67, "PBE0-D3(BJ)": 3.8, "r²SCAN-D4": 3.62, "B2GP-PLYP-D3(BJ)": 4.07}], "agreement": {"margin": 0.05, "all methods": {"on_each_member's_sign": {"agree": 3, "disagree": 0}, "on_each_pair's_order": {"agree": 3, "disagree": 0}}, "PBE0-D3(BJ) against ωB97M-V": {"on_each_member's_sign": {"agree": 3, "disagree": 0}, "on_each_pair's_order": {"agree": 3, "disagree": 0}, "mean_difference": 0.0867, "mean_absolute_difference_as_percent_of_the_mean_size": 3.3, "mean_absolute_difference_in_changes_between_members_as_percent_of_their_mean_size": 4.7}, "r²SCAN-D4 against ωB97M-V": {"on_each_member's_sign": {"agree": 3, "disagree": 0}, "on_each_pair's_order": {"agree": 3, "disagree": 0}, "mean_difference": 0.273, "mean_absolute_difference_as_percent_of_the_mean_size": 11.7, "mean_absolute_difference_in_changes_between_members_as_percent_of_their_mean_size": 34.0}, "B2GP-PLYP-D3(BJ) against ωB97M-V": {"on_each_member's_sign": {"agree": 3, "disagree": 0}, "on_each_pair's_order": {"agree": 3, "disagree": 0}, "mean_difference": 0.747, "mean_absolute_difference_as_percent_of_the_mean_size": 28.6, "mean_absolute_difference_in_changes_between_members_as_percent_of_their_mean_size": 37.3}}}]}